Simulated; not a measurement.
{"formula": "MgGeN2", "space_group": "I-42d", "property": "point defect", "of": {"defect": "Al on Mg's site"}, "method": {"name": "r²SCAN supercell at one k-point, searched from several starting structures in PBEsol, corrected for its size, and set against HSE06's band edges", "program": "VASP 6.6.1, with our DFT code for the band edges and the permittivity, and pydefect 0.10.1 for the correction"}, "notes": ["Charges from +1 to −1 were calculated, in a supercell of 80 atoms whose images lie 9.8 Å apart. There, at one mean-value k-point, away from Γ, VASP relaxed ten defect structures with PBEsol, and then, with r²SCAN, the best at each charge that the defect held. A relaxation stops, often at its first step in the second functional, once it is predicted to gain under 4 meV more in the first or 8 meV in the second, and that gain is counted. One that runs out of steps may have up to 50 meV left. The size correction (after Kumagai and Oba) uses a static permittivity of 8.3 to 9.7 by axis.", "The remaining notes are on the crystal's structure and ground state.", "The gap in r²SCAN is typically 20 to 30% too narrow, by our tests."], "caution": "Some of these results are doubtful; see the notes after them.", "structure": {"cell": {"a": 4.681, "c": 8.559}, "sites": [["Mg", "4a", 0, 0, 0], ["Ge", "4b", 0, 0, 0.5], ["N", "8d", 0.2889, 0.25, 0.125]], "relaxed_in": "r²SCAN", "starting_structure": "a calculated one from the Alexandria database"}, "values": {"host_band_gap_eV": 3.96, "stable_charges": [1, 0], "transition_levels": [{"charges": "+1/0", "above_valence_band_eV": 3.91, "below_conduction_band_eV": 0.05, "kind": "shallow donor"}], "formation_energy_with_fermi_level_at_valence_band_top_eV": {"+1": -1.53, "0": 2.38}, "formation_energy_with_fermi_level_in_mid_gap_eV": 0.44, "growth_for_these_energies": {"chemical_potentials_from_elements_at_0_K_eV": {"Al": -2.29, "Mg": -0.89}, "in_equilibrium_with": ["elemental Ge", "solid Mg₃N₂ from the Materials Project", "solid AlN from the Materials Project"]}}, "ground_state": {"method": "r²SCAN", "program": "our DFT code", "energy_above_hull_meV_per_atom": 27, "magnetic_order": "none"}, "notes_on_the_results": {"notes": ["Aligned by the mean electrostatic potential, HSE06's valence-band top lies 0.58 eV below r²SCAN's, and its conduction-band bottom 0.17 eV above r²SCAN's, whose gap is 3.21 eV with the supercell's settings. Unless it is said below, a deep level stays put while those edges move, so its depth changes by that edge's shift.", "The level (+1/0) is shallow: no deeper state of its electron was found by a search that began in PBEsol, and a hydrogen-like model with a calculated band mass of 0.25 free-electron masses binds it by roughly 0.046 eV.", "At a charge of +1, it has 4 N at 1.93 Å, where Mg had 4 N at 2.08 Å.", "By these energies the crystal can't form from N₂ at 1000 K and 1 bar (−1.03 eV for N), so the growth that needs the least of that gas is taken, whether or not it is the best.", "At a charge of −1 the extra electrons spread widely from each of the search's usual starting structures that settled in PBEsol, whose conduction band lies too low. So three distorted starting structures were relaxed again at a k-point where that band lies 0.67 eV higher. The lowest structure that kept those electrons localised was relaxed in r²SCAN at the usual k-point, and kept them there too.", "With the Fermi level at the valence-band top, the formation energy is 7.76 eV at a charge of −1. By these runs that charge is never stable, and in a larger cell the defect may not keep it.", "With the Fermi level less than 1.53 eV above the valence-band top its energy is below zero, so it would form until it had pushed the Fermi level back.", "Only the nearest neighbours are listed, so longer bonds may be left out. HSE06 often makes so wide a gap too narrow, by a few tenths of an eV or, in the widest, by over 2 eV, so levels may lie further from one edge or both than is given, and one just inside the true gap may be missed. The edges' error also passes into the formation energies of charged states, and of those with a shallow or localised carrier.", "The remaining notes are on the crystal's structure and ground state.", "The crystal lies 27 meV per atom above another structure of this formula, one from the Materials Project in space group Pna2_1."], "on_the_method": {"known_error": "Twenty donors' levels were 0.15 eV from measured ones on average, but the seven deeper than 0.1 eV were 0.4 off and the worst 1.4; formation energies were 0.5 eV off for Schottky and Frenkel pairs, nearly all in halides, and a like calculation of neutral oxygen vacancies was 0.8 eV off."}}, "run_times": {"this_property": ["Our DFT code, r²SCAN single point (8 atoms, 5×5×5 k-mesh): 5 s on 4 vCPUs (AMD EPYC).", "Our DFT code, HSE06 single point with band energies (8 atoms, 75 k-points, bands at 2 k-points): 18 s on 16 vCPUs (AMD EPYC).", "Our DFT code, r²SCAN single point with band energies (8 atoms, 6×6×6 k-mesh, bands at 4 k-points): 6 s on 4 vCPUs (AMD EPYC).", "Our DFT code, r²SCAN DFPT Γ-point phonons, permittivity and Born charges with their ground state (8 atoms, 5×5×5 k-mesh, further k-points of its own for the field's response): 35 s on 4 vCPUs (AMD EPYC).", "pydefect, finite-size charge corrections, 16 runs: 2 to 3 s each on 4 vCPUs, summing to 39 s.", "Its runs, timed or not, include those on the perfect crystal, and any on an element, but not those behind its hull of competing phases."]}}